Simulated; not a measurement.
{"property": "core-level binding energies and their shifts (XPS)", "surface": "amorphous HfO₂ with 6.7 OH per nm²", "species": "GeCl4 (germanium tetrachloride), after a reaction on the surface. It is split into Cl3Ge (bonded to the surface's O) and Cl (bonded to the surface's Hf). Within the adsorbate 1 Ge–Cl bond opened. Within the slab 1 Hf–O and 1 O–H bonds opened and 2 Hf–O and 1 O–H bonds formed.", "structure_from": "r²SCAN+rVV10 in our DFT code relaxed it, after a search with a learned potential. That search was for the whole adsorbate and met this product on the way, so other products may lie lower, and the barrier to it wasn't calculated. In that functional it lies at -1.54 eV from the clean slab and the free adsorbate.", "series": ["Core levels of the products of the adsorption of the compounds MCl4 on amorphous HfO₂ with 6.7 OH per nm², changing the central atom M", "Core levels of the products of the adsorption of GeCl4 on hydroxylated amorphous oxides, changing the oxide"], "slab": "The slab was cut from a glass that the learned potential PET-MAD-S 1.6 quenched from the melt, and that r²SCAN+rVV10 relaxed to zero stress. Its lower part is held, and carries three split water molecules. That potential placed the water, and annealed the slab, and r²SCAN+rVV10 then chose among several forms. Here its cell has 63 O, 28 Hf, 14 H, Ge and 4 Cl in all, on 1.19 nm², which makes 0.84 of the added species per nm². This is one patch of 1.2 nm² of one glass, whose sites differ from each other and from other patches'.", "definition": "A binding energy is the energy that takes one electron out of that atom's core shell, with the other electrons relaxed and the nuclei held, as in the main line of an X-ray photoelectron spectrum (XPS). It counts from the clean face's vacuum level, with the substrate's own lines held where they are on the clean face, as spectra are aligned in practice. A measured spectrum counts from the sample's Fermi level, and so lies several eV lower, so it's the distances between the lines here, the substrate's included, that compare with one. A shift is this line less the other, so that a positive one is a higher binding energy. Its initial-state part is the change in the depth of the shell's Kohn–Sham level without a hole, and its final-state part is the rest, which is negative where the hole is better screened. Satellites, multiplets and vibrations are left out.", "method": "Plane-wave PAW DFT in VASP 6.6.1, in r²SCAN, HSE06 and PBEsol, all on that one structure, with a cutoff of 450 eV, real-space projectors, Gaussian smearing of 0.05 eV, the Γ point, and the Coulomb kernel cut off across the vacuum. The PAW files are O, Hf_sv_GW, H, Ge_d and Cl_GW. Each energy is the difference of two self-consistent total energies, with and without the hole (ΔSCF). The hole is spherical and has no spin, and the rest of the core is frozen. The runs have no spin. The electron leaves the slab. Our own classical correction turns the thin slab, with a hole in every cell, into a thick solid with one hole. It treats the hole as a charge in a layered dielectric (after Komsa and Pasquarello, Phys. Rev. Lett. 110, 095505, 2013), whose permittivity is the slab's own answer to a field in r²SCAN. With a hole the bands' fillings are held, with few or no empty bands, so VASP's warnings of too few bands and of their order are expected. The energy is minimised until a step gains under 3 meV, or for at most 16 steps (twice, if those still gain over 30), in PBEsol from the ground state's orbitals, and then in each other functional from the last one's. That aims at the state which grows out of the ground state, though where the hole pulls an empty level down, electrons can drift into it. Ge's 3d shell is in the valence, so a hole in its 3p shell stands in for one in 3d. Charges are Bader's, from critic2, and count the hole's own. They're only a rough guide to a shift, since a hole makes its atom's basin swell, and the border between two atoms of one element moves easily. So a species' gain of Bader electrons overstates what the hole draws from the slab, most of all where its atom is bonded to the surface. A bond here is a distance within about 0.4 Å of the sum of two covalent radii.", "scale": "The calculation gives only differences, so each functional is made to match one measured line of each element, which no shift depends on: Ge 3d5/2 at 36.85 eV in GeH4 gas (our estimate from the unresolved doublet's 36.9 eV in Perry and Jolly, 1973, on a later calibration); Cl 2p3/2 at 207.39 eV in HCl gas (as given by Beach, 1985); Hf 4f7/2 at 14.2 eV from the Fermi level in hafnium (as given by the X-Ray Data Booklet), with HSE06 made to match r²SCAN on HfCl4 gas instead; O 1s at 539.9 eV in H2O gas (as given by Ozaki et al., 2016). ", "known_errors": "Our lab check was on OH, water and small molecules on oxides, half of them on TiO₂. r²SCAN missed 14 measured shifts between two lines of one element in one sample by 0.30 eV on average, or 11% of their mean size (HSE06 by 0.31 eV and PBEsol by 0.29 eV), and by 1.1 at most, and had the right sign in 14 of the 14 of 0.2 eV or more. It missed 4 distances between lines of unlike elements by 0.34 eV on average, or 0.16% (HSE06 by 0.26 eV and PBEsol by 0.53 eV), and by 0.5 at most. That met our own marks. It had no case like this one, with such a species on this sort of substrate, so these values' errors may be larger. A transition metal's own line in a compound is less sure: r²SCAN missed 6 measured shifts of Ti, Cr, Fe and Co between gases by 0.45 eV on average, or 18% (HSE06 by 0.30 eV). The scale of Hf is set in a metallic crystal, and carries over to other materials less well. On such scales r²SCAN's binding energies of gases were off from measurements by -0.1 to +0.1 eV for Sn, -1.2 to -0.3 eV for Ti, -1.1 to -0.3 eV for Cr, +0.3 to +0.4 eV for Fe and +0.2 to +0.9 eV for Co (at most 0.3%), and no other element was tested. A distance between such a line and another element's has that error too, and shifts between like compounds should be surer. On the molecules by which we chose the PAW files, r²SCAN's shifts differed on average from those of all-electron PySCF, whose whole core relaxes, by 0.04 eV for Ge (1%; 5 molecules; 0.10 eV in the final-state part alone), 0.09 eV for Cl (3%; 7 molecules; 0.03 eV in the final-state part alone), 0.04 eV for Hf (2%; 3 molecules; 0.25 eV in the final-state part alone) and 0.03 eV for O (2%; 8 molecules; 0.05 eV in the final-state part alone). In tests on a few insulators and semiconductors, a line moved by 0.03 eV on average and 0.16 at most with the holes twice as far apart, at the same coverage (21 holes, in PBEsol); by 0.03 eV on average and 0.10 at most with a thicker slab (9 holes, in PBEsol); by 0.01 eV on average and 0.08 at most with a finer k-mesh (15 holes, in PBEsol); by 0.03 eV on average and 0.13 at most with a cutoff of 600 eV and exact projectors (9 holes, in r²SCAN). Between our thin slabs of one compound, the distance of the substrate's own lines from each other varies by up to about 0.4 eV (0.7 in SrTiO₃). No shift of a surface species from a free molecule was checked against measurements, and such a one also has the error of the face's vacuum level. The lines are for this coverage, and include the field of the species in the other cells. In three PBEsol tests outside metals, a quarter of the coverage moved a line by 0.14 to 0.37 eV, or 14 to 27% of the species' change to the vacuum level. A line also depends on its structure: bonds 0.02 Å shorter moved one molecule's Hf 4f by 0.22 eV.", "not_calculated": "The lines of 2 further sorts of atom in or beside the species.", "substrate": {"about": "Its own lines are of a hole on one atom near the clean slab's middle, which is only 6 Å under its outermost atoms, moved by their initial-state shifts to the mean of that element's atoms there.", "binding_energy_eV": {"Hf 4f7/2": {"r²SCAN": 20.53, "HSE06": 20.5, "PBEsol": 20.19}, "O 1s": {"r²SCAN": 534.35, "HSE06": 534.35, "PBEsol": 534.51}}, "standard_deviation_of_those_atoms'_levels_in_r²SCAN_eV": {"Hf": 0.2, "O": 0.3}, "electronic_permittivity_in_the_slab's_middle_in_r²SCAN": 4.4, "change_of_the_vacuum_level_from_the_clean_face's_in_r²SCAN_eV": 0.84}, "lines": [{"line": "Ge 3d5/2", "atom": "Ge1", "which_is": "Ge in Cl3Ge, bonded to 3 Cl, and to O of the surface", "atoms_like_it_with_itself": 1, "bond_lengths_ang": {"Cl": [2.11, 2.14, 2.16], "surface O": [1.72]}, "height_over_the_clean_face's_outermost_heavy_atom_ang": 1.7, "binding_energy_eV": {"r²SCAN": 37.3, "HSE06": 37.46, "PBEsol": 37.12}, "shifts": [{"from": "free GeCl4's Ge bonded to 4 Cl", "eV": {"r²SCAN": -2.12, "HSE06": -2.06, "PBEsol": -2.14}, "initial-state_part_in_r²SCAN_eV": -1.2, "final-state_part_in_r²SCAN_eV": -0.92}], "in_r²SCAN": {"bader_charge_without_and_with_the_hole_e": [2.07, 2.16], "species'_gain_of_bader_electrons_with_the_hole": 0.25, "correction_for_the_hole's_images_already_included_eV": 3.19}}, {"line": "Cl 2p3/2", "atom": "Cl2", "which_is": "Cl, bonded to Hf of the surface", "atoms_like_it_with_itself": 1, "bond_lengths_ang": {"surface Hf": [2.51]}, "height_over_the_clean_face's_outermost_heavy_atom_ang": 0.8, "binding_energy_eV": {"r²SCAN": 202.76, "HSE06": 202.8, "PBEsol": 202.79}, "shifts": [{"from": "free GeCl4's Cl bonded to Ge", "eV": {"r²SCAN": -3.76, "HSE06": -3.73, "PBEsol": -3.71}, "initial-state_part_in_r²SCAN_eV": -2.66, "final-state_part_in_r²SCAN_eV": -1.1}], "in_r²SCAN": {"bader_charge_without_and_with_the_hole_e": [-0.71, 0.04], "species'_gain_of_bader_electrons_with_the_hole": 0.19, "correction_for_the_hole's_images_already_included_eV": 3.01}}, {"line": "Cl 2p3/2", "atom": "Cl3", "which_is": "Cl in Cl3Ge, bonded to Ge", "atoms_like_it_with_itself": 3, "bond_lengths_ang": {"Ge": [2.11]}, "height_over_the_clean_face's_outermost_heavy_atom_ang": 3.2, "binding_energy_eV": {"r²SCAN": 204.67, "HSE06": 204.74, "PBEsol": 204.62}, "shifts": [{"from": "free GeCl4's Cl bonded to Ge", "eV": {"r²SCAN": -1.85, "HSE06": -1.79, "PBEsol": -1.88}, "initial-state_part_in_r²SCAN_eV": -0.98, "final-state_part_in_r²SCAN_eV": -0.87}], "in_r²SCAN": {"bader_charge_without_and_with_the_hole_e": [-0.48, 0.16], "species'_gain_of_bader_electrons_with_the_hole": 0.19, "range_of_the_like_atoms'_initial-state_shifts_from_this_one_eV": [-0.01, 0.13], "correction_for_the_hole's_images_already_included_eV": 3.31}}, {"line": "Hf 4f7/2", "atom": "Hf4", "which_is": "surface Hf bonded to 6 O, and to Cl of the species", "atoms_like_it_with_itself": 1, "bond_lengths_ang": {"O": [2.01, 2.14, 2.15, 2.16, 2.19, 2.34], "species Cl": [2.51]}, "height_over_the_clean_face's_outermost_heavy_atom_ang": -1.3, "binding_energy_eV": {"r²SCAN": 21.42, "HSE06": 21.44, "PBEsol": 20.99}, "shifts": [{"from": "the substrate's own line", "eV": {"r²SCAN": 0.89, "HSE06": 0.95, "PBEsol": 0.8}, "initial-state_part_in_r²SCAN_eV": 0.72, "final-state_part_in_r²SCAN_eV": 0.17}], "in_r²SCAN": {"bader_charge_without_and_with_the_hole_e": [2.65, 2.77], "correction_for_the_hole's_images_already_included_eV": 2.8}}, {"line": "O 1s", "atom": "O5", "which_is": "surface O bonded to Hf, and to Ge of the species", "atoms_like_it_with_itself": 1, "bond_lengths_ang": {"Hf": [2.14], "species Ge": [1.72]}, "hydrogen_bonds": ["accepted from O, 1.46 Å from the H"], "height_over_the_clean_face's_outermost_heavy_atom_ang": 0.0, "binding_energy_eV": {"r²SCAN": 535.83, "HSE06": 535.84, "PBEsol": 535.89}, "shifts": [{"from": "the substrate's own line", "eV": {"r²SCAN": 1.48, "HSE06": 1.49, "PBEsol": 1.38}, "initial-state_part_in_r²SCAN_eV": 0.99, "final-state_part_in_r²SCAN_eV": 0.49}], "in_r²SCAN": {"bader_charge_without_and_with_the_hole_e": [-1.26, -0.76], "correction_for_the_hole's_images_already_included_eV": 3.04}}, {"line": "O 1s", "atom": "O6", "which_is": "surface O bonded to 2 H and Hf", "atoms_like_it_with_itself": 1, "bond_lengths_ang": {"H": [0.96, 1.04], "Hf": [2.17]}, "hydrogen_bonds": ["donated to O, 1.46 Å from the H"], "height_over_the_clean_face's_outermost_heavy_atom_ang": -1.2, "binding_energy_eV": {"r²SCAN": 538.1, "HSE06": 538.12, "PBEsol": 537.97}, "shifts": [{"from": "the substrate's own line", "eV": {"r²SCAN": 3.75, "HSE06": 3.77, "PBEsol": 3.46}, "initial-state_part_in_r²SCAN_eV": 2.09, "final-state_part_in_r²SCAN_eV": 1.66}], "in_r²SCAN": {"bader_charge_without_and_with_the_hole_e": [-1.35, -0.84], "correction_for_the_hole's_images_already_included_eV": 2.84}}, {"line": "O 1s", "atom": "O7", "which_is": "surface O bonded to 3 Hf", "atoms_like_it_with_itself": 1, "bond_lengths_ang": {"Hf": [2.0, 2.07, 2.15]}, "height_over_the_clean_face's_outermost_heavy_atom_ang": -3.9, "binding_energy_eV": {"r²SCAN": 534.17, "HSE06": 534.17, "PBEsol": 534.33}, "shifts": [{"from": "the substrate's own line", "eV": {"r²SCAN": -0.18, "HSE06": -0.18, "PBEsol": -0.18}, "initial-state_part_in_r²SCAN_eV": -0.25, "final-state_part_in_r²SCAN_eV": 0.07}], "in_r²SCAN": {"bader_charge_without_and_with_the_hole_e": [-1.27, -0.78], "correction_for_the_hole's_images_already_included_eV": 2.53}}], "agreement_of_the_functionals": {"shifts_whose_sign_they_agree_on": 7, "shifts_whose_sign_they_disagree_on": 0, "their_mean_span": "0.11 eV, or 6% of the shifts' mean size"}, "clean_face's_top_atoms'_binding_energies_in_r²SCAN_eV": ["O bonded to H and 2 Hf, 2.6 Å deep: 535.39", "O bonded to H and 2 Hf, 1.3 Å deep: 536.52", "Hf bonded to 6 O, 3.3 Å deep: 20.79", "O bonded to H and Hf, 1.5 Å deep: 535.20", "Hf bonded to 7 O, 3.3 Å deep: 20.74", "O bonded to 3 Hf, 3.4 Å deep: 534.43", "O bonded to 4 Hf, 3.5 Å deep: 533.94", "O bonded to 4 Hf, 3.2 Å deep: 534.44"], "structure": {"about": "In Å, with z along the outward normal. The atoms with lines are numbered, and the rest of the species and the slab's nearest atoms follow.", "cell_ang": [[11.045, 0.0, 0.0], [-0.301, 10.819, 0.0], [0.0, 0.0, 26.0]], "atoms": ["Ge1 0.00 0.00 0.00", "Cl2 -2.38 -2.03 -0.87", "Cl3 0.08 -1.45 1.53", "Hf4 -1.10 -1.61 -2.98", "O5 0.19 -0.56 -1.62", "O6 1.97 0.71 -2.81", "O7 -1.40 -3.83 -5.57", "Cl 1.70 1.28 0.34", "Cl -1.69 1.30 0.22", "H 2.64 1.04 -2.20", "H 1.24 0.20 -2.27", "Hf -0.53 -4.98 -4.18", "O -1.99 -1.42 -4.78", "Hf -3.33 -3.27 -5.07", "Hf -1.20 -2.64 -7.34", "O 0.19 -3.33 -2.96", "O 0.53 -0.89 -4.23", "Hf 2.27 0.06 -4.86", "O -2.23 0.26 -2.94", "H -2.63 -3.73 -2.34", "O -2.24 -3.63 -3.22", "H -2.36 0.77 -2.13", "H 0.32 -1.35 -5.09", "O -3.17 -2.48 -6.99", "O -0.95 -4.50 -8.09", "H 1.13 -3.15 -3.04", "O -0.78 -6.47 -5.59", "O 0.55 -2.20 -6.53", "O 1.23 -4.65 -5.15", "O -3.71 -5.37 -5.07", "O 2.63 2.14 -5.25", "O 4.29 0.26 -4.52", "H 0.95 -7.18 -2.91"]}, "run_times": ["the ground state of a slab in VASP, in PBEsol and then r²SCAN and then HSE06, with its answer to a field (110 atoms): 2,769 s on 16 vCPUs (AMD EPYC).", "a core hole of a slab in VASP, in PBEsol and then r²SCAN and then HSE06, 7 runs (110 atoms): 1,368 to 1,611 s each on 16 vCPUs (AMD EPYC, Intel Xeon)."]}